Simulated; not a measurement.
{"material": "amorphous Si₄₆Ge₂₉Al₁₃B₁₂ oxide", "nominal_atomic_percent": {"Al": 4.52, "B": 4.17, "Ge": 10.09, "O": 65.22, "Si": 16.0}, "how_its_cells_were_made": "The learned potential PET-MAD-S 1.6 cooled 6 melts of about 100 atoms (starting temperature 3900 to 4500 K) at 110 to 120 K/ps, with its pressure corrected to DFT's, to 45% of their starting temperature, and then to 300 K in a few ps. VASP, in r²SCAN+rVV10 without spin, then relaxed each glass's atoms and volume at 0 K. Springs kept the hot anions from pairing. So fast a quench leaves more disorder than a real glass has, and the composition may really crystallise or unmix.", "cell": "Number 3 of 6. One cell's values scatter about the glass's.", "atoms_in_the_cell": {"Al": 4, "B": 4, "Ge": 10, "O": 64, "Si": 16}, "structure": {"method": "A learned potential's quench, last relaxed in r²SCAN+rVV10 by our DFT code.", "cubic_cell_side_angstrom": 11.11, "positions_angstrom": {"Al": [[8.56, 4.73, 2.84], [6.99, 1.45, 5.64], [7.4, 3.02, 1.15], [2.85, 10.76, 2.72]], "B": [[6.91, 0.41, 8.29], [2.19, 3.71, 7.24], [0.45, 4.57, 4.07], [10.52, 6.9, 9.75]], "Ge": [[4.75, 10.58, 9.7], [8.11, 4.81, 6.08], [10.73, 6.43, 6.09], [10.98, 1.42, 9.8], [3.93, 8.18, 8.04], [7.61, 8.7, 0.83], [6.18, 7.42, 6.16], [7.03, 3.01, 8.15], [4.11, 2.45, 8.87], [1.96, 5.79, 8.9]], "O": [[1.37, 1.75, 10.58], [0.37, 7.57, 2.45], [3.72, 2.51, 3.73], [3.9, 0.74, 8.88], [7.98, 1.04, 4.32], [2.1, 0.85, 1.81], [10.24, 3.03, 9.64], [5.62, 8.14, 7.63], [9.44, 10.18, 8.21], [9.76, 5.75, 9.88], [7.54, 3.07, 6.39], [2.5, 4.95, 10.31], [2.79, 6.85, 3.4], [9.63, 7.8, 6.09], [2.99, 0.07, 4.42], [9.33, 9.84, 4.32], [4.84, 10.89, 0.29], [5.34, 1.28, 5.29], [5.4, 6.57, 2.88], [4.7, 7.31, 5.24], [9.75, 5.09, 6.66], [4.09, 4.91, 4.5], [8.0, 9.56, 10.46], [3.86, 9.11, 9.52], [7.91, 4.88, 4.4], [6.25, 10.47, 8.84], [2.74, 3.35, 1.16], [9.94, 0.6, 6.02], [9.02, 7.37, 3.68], [1.65, 4.08, 3.68], [0.55, 9.89, 6.81], [0.76, 6.84, 9.54], [8.78, 2.99, 2.3], [7.23, 8.51, 5.29], [2.55, 3.34, 5.99], [6.58, 1.53, 1.31], [3.43, 6.55, 8.35], [0.33, 5.8, 4.62], [4.67, 5.29, 0.73], [4.53, 3.14, 10.41], [5.33, 3.19, 7.84], [10.38, 1.06, 3.44], [2.96, 8.94, 6.82], [10.44, 3.78, 3.84], [6.71, 7.16, 0.72], [9.63, 5.72, 1.91], [8.1, 3.73, 10.89], [4.74, 0.25, 2.76], [9.23, 8.37, 1.36], [10.22, 11.04, 10.49], [6.91, 5.92, 6.7], [2.45, 9.17, 2.32], [6.78, 9.92, 1.79], [0.19, 0.99, 8.15], [0.19, 2.67, 1.56], [2.58, 3.0, 8.32], [1.32, 8.63, 4.66], [7.18, 1.55, 9.1], [7.25, 0.46, 7.01], [8.11, 4.31, 8.5], [10.03, 8.18, 9.81], [0.96, 7.26, 6.86], [1.41, 4.82, 7.52], [6.93, 4.67, 1.89]], "Si": [[9.39, 0.34, 4.52], [4.23, 6.43, 3.98], [8.78, 8.43, 4.86], [9.15, 4.23, 9.81], [5.93, 5.94, 1.5], [1.73, 8.05, 3.19], [9.91, 7.24, 2.32], [9.47, 9.72, 9.78], [1.65, 2.14, 1.03], [10.28, 2.52, 2.77], [10.57, 10.95, 7.29], [5.84, 0.13, 1.51], [1.47, 8.71, 6.26], [3.01, 3.72, 4.48], [4.24, 1.05, 4.21], [3.6, 4.22, 0.11]]}}, "density": {"method": "The volume that VASP's r²SCAN+rVV10 gave after the learned potential's quench.", "known_error": "It was 4% from the measured density (root mean square) in 45 oxide glasses and dense films.", "g_per_cm3": 2.85}, "thermal_conductivity": {"method": "Calculated by the harmonic theory of Allen and Feldman, in r²SCAN+rVV10 without spin, by our plane-wave PAW DFT code. That relaxed the cell's atoms again at its volume, to 0.003 eV/Å, and found its force constants by perturbation theory, at 500 eV and Γ. They were interpolated to 4×4×4 wavevectors, with the long-ranged forces of the Born charges. A mode's diffusivity sums its couplings to the others by the heat flux, and we gave that sum's delta function a Gaussian's standard deviation of 1.5 meV, which is four spacings of the lower half of the modes. The modes have Bose–Einstein statistics, and the structure is frozen at every temperature. Anharmonicity, the long free paths of sound waves, any electrons' heat and a film's interfaces are left out.", "known_error": "It usually reads low, and it failed its check on films. For about 55 bulk oxide glasses at room temperature, it gave a median 0.8 of the measured value, and 0.65 to 1.1 for eight in ten. About a quarter of those were measured as diffusivities, which we multiplied by our own heat capacities. For 19 oxide and nitride films the median was 0.8 too, but that range was 0.5 to 1.6, and it predicted the changes between one laboratory's films no better than assuming none. In–Zn and In–Ga–Zn oxides read 0.45 to 0.75, and no oxide of Hf or Zr could be checked. Other temperatures are nearly unchecked, and the cold values can be much lower still, as Si₃N₄'s was at 100 K.", "at_300_k_w_per_m_k": 0.818, "along_x_y_and_z_at_300_k_w_per_m_k": [0.83, 0.946, 0.679], "by_temperature_w_per_m_k": {"100 K": 0.477, "150 K": 0.622, "200 K": 0.712, "250 K": 0.774, "300 K": 0.818, "400 K": 0.878, "500 K": 0.915, "600 K": 0.94}}, "dielectric_response": {"method": "Perturbation theory in r²SCAN+rVV10 by our DFT code, on a shifted 2×2×2 mesh, with the ions' part from the harmonic modes at Γ. One soft mode can dominate that part in a cell.", "known_error": "These weren't themselves checked against measurements. In 356 oxide cells both constants were a median 2% above those of a method in VASP, whose static constant erred by about 25% against measured oxides. That one was 1.6 to 1.8 times too high for five of nine films with much La or Zr, and only 0.4 to 0.6 of the four highest measured constants, those of Nb₂O₅, SrTa₂O₆, LaLuO₃ and a bismuth borate.", "electronic_dielectric_constant": 2.42, "static_dielectric_constant": 5.22, "mean_born_charges_e": {"Al": 2.72, "B": 2.28, "Ge": 3.26, "O": -1.66, "Si": 3.34}}, "run_times": ["r²SCAN+rVV10 relaxation, perturbation theory with a field and Allen–Feldman sums in our DFT code (98 atoms): 480 s on 16 vCPUs (AMD EPYC)."]}